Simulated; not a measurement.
{"material": "amorphous In₅₆Sn₃₀Ga₁₄ oxide", "family": "amorphous oxide semiconductors", "design": {"base": "In", "second": "Sn", "second_percent": 30, "third": "Ga", "third_percent": 14, "fourth": null, "fourth_percent": 0}, "nominal_atomic_percent": {"Ga": 5.28, "In": 21.13, "O": 62.26, "Sn": 11.32}, "method": "One cell of this glass, which learned potentials quenched from the melt and DFT then relaxed. One cell's values scatter about the glass's. Springs kept the hot anions from pairing. So fast a quench leaves more disorder than a real glass has, and the composition may really crystallise or unmix. VASP then calculated the cells in r²SCAN+rVV10 at one k-point, without spin. A cell counts as relaxed if no force is over 0.15 eV/Å. A learned potential proposes how the ions follow a strain or a field, and directions in which it slides are pinned. That can leave one cell's modulus a fifth too high. The moduli are Voigt's averages, an upper bound. Neighbours are counted within 1.32 times the cation's usual distance to its three nearest anions, and their means are over the cations. The mean bond length averages each kind of bond's median. The formation energy is from the elements' crystals and molecules, whose runs had their own cutoff and k-meshes, with no correction. The electrons' responses are plain r²SCAN's. The spectrum is of independent electrons on a finer mesh, with the empty bands raised by HSE06's shift. Tauc's line is fitted where α is 30,000 to 200,000 per cm, and no gap is given where it ends well below the cells' lowest transitions. The index is at 633 nm, from ε∞ in a finite field, with that spectrum's dispersion.", "check_against_measurements": {"summary": "Against measurements on dense films and bulk glasses of oxides and oxynitrides, this method's mean error, and its root-mean-square error in a change, were: density 1% low and 5% (45 cases); Young's modulus 18% low and 21% (29 cases); index 1% high and 3% (34 cases); dielectric constant κ 3% low and 37% (76 cases); Tauc gap 13% low and 23% (31 cases, and 1 with no value). Over amorphous materials of all sorts, they were 1% high and 2% for 50 bond lengths, and 1% high and 13% for 53 coordination numbers. No formation energy or thermal conductivity was compared.", "properties": {"density": {"bar": "met", "least_change_taken_as_resolved": "12%"}, "Young's modulus": {"bar": "missed, with an error in a change of 21% (23% among films), against a bar of 11% and 64% for predicting no change", "least_change_taken_as_resolved": "26%"}, "refractive index": {"bar": "missed, with an error in a change of 4.1% among films, against a bar of 3.5% and 19% for predicting no change", "least_change_taken_as_resolved": "7%"}, "dielectric constant κ": {"bar": "missed, with an error in a change of 37% (45% among films), against a bar of 15% and 90% for predicting no change", "least_change_taken_as_resolved": "57%"}, "mean bond length": {"bar": "missed, with an error in a change of 2.7% among films, against a bar of 2% and 22% for predicting no change", "least_change_taken_as_resolved": "4%"}, "mean coordination number": {"bar": "missed, with an error in a change of 13% (15% among films), against a bar of 10% and 69% for predicting no change", "least_change_taken_as_resolved": "17%"}}}, "atoms_in_the_cell": {"Ga": 5, "In": 21, "O": 61, "Sn": 11}, "density_g_per_cm3": 6.45, "youngs_modulus_gpa": 101.293, "mean_coordination": 5.459, "mean_bond_length_angstrom": 2.088, "formation_energy_ev_per_atom": -1.805, "bulk_modulus_gpa": 84.882, "shear_modulus_gpa": 38.926, "failures": [], "structure_from_the_learned_potential": {"cubic_cell_side_angstrom": 10.938, "positions_angstrom": {"Ga": [[6.043, 10.856, 7.47], [3.1, 7.041, 8.796], [7.287, 2.414, 5.633], [2.959, 1.284, 10.352], [5.161, 7.665, 7.105]], "In": [[2.736, 2.233, 2.755], [9.295, 4.477, 7.904], [5.122, 7.227, 1.871], [2.99, 10.061, 6.636], [1.423, 4.735, 5.42], [4.823, 9.945, 3.614], [8.851, 1.544, 8.526], [1.228, 4.036, 9.805], [2.937, 7.463, 4.801], [4.438, 4.186, 0.604], [9.289, 3.629, 0.653], [8.663, 10.658, 5.223], [5.342, 9.561, 10.204], [3.832, 2.53, 7.542], [0.158, 10.264, 8.585], [7.721, 9.728, 1.748], [6.062, 4.754, 7.885], [1.823, 5.479, 2.194], [0.921, 10.265, 3.624], [10.097, 7.691, 5.752], [7.447, 6.623, 10.498]], "O": [[10.119, 6.175, 7.208], [5.716, 9.154, 8.089], [2.197, 2.994, 6.34], [8.025, 8.732, 5.829], [0.891, 8.184, 10.43], [9.335, 7.692, 10.205], [8.183, 5.366, 1.009], [2.453, 2.506, 9.093], [3.185, 8.046, 7.092], [1.166, 8.821, 2.055], [7.795, 3.177, 7.237], [1.668, 5.96, 8.668], [9.374, 4.089, 2.834], [1.265, 3.736, 3.336], [9.821, 10.083, 1.328], [2.753, 9.651, 4.561], [10.302, 9.464, 4.62], [4.745, 6.361, 8.433], [5.445, 5.97, 0.318], [0.656, 1.241, 4.629], [3.433, 5.491, 5.346], [4.376, 0.576, 7.003], [10.6, 3.594, 5.596], [2.508, 5.012, 0.308], [3.219, 6.931, 2.75], [1.409, 0.706, 2.138], [7.089, 10.927, 3.446], [6.311, 8.527, 3.023], [8.133, 2.702, 10.123], [0.952, 6.718, 4.901], [10.323, 5.065, 9.798], [4.449, 1.025, 3.303], [7.016, 0.536, 8.916], [9.997, 0.379, 9.895], [6.61, 0.418, 0.886], [3.956, 4.005, 2.86], [8.814, 1.777, 4.754], [3.427, 2.319, 0.805], [9.864, 0.452, 7.028], [5.209, 3.25, 9.246], [6.207, 6.332, 6.282], [7.676, 5.549, 8.792], [6.024, 5.993, 3.545], [5.031, 8.478, 5.271], [8.688, 6.455, 4.571], [6.147, 2.971, 1.106], [10.875, 6.306, 1.798], [0.28, 2.792, 0.294], [3.523, 8.435, 9.961], [6.948, 0.635, 6.1], [1.575, 0.335, 7.434], [1.701, 10.842, 10.543], [10.635, 2.835, 8.221], [6.69, 8.458, 0.284], [0.141, 8.486, 7.672], [6.454, 3.053, 4.078], [4.594, 0.536, 9.921], [9.56, 1.729, 2.028], [4.177, 9.335, 1.488], [8.777, 7.906, 2.151], [5.252, 3.555, 6.312]], "Sn": [[10.801, 6.931, 8.978], [10.837, 0.837, 0.739], [0.477, 1.89, 6.583], [9.045, 5.994, 2.694], [10.413, 8.165, 0.986], [5.007, 4.544, 4.494], [2.408, 9.139, 0.543], [6.287, 1.827, 10.323], [6.892, 7.464, 4.744], [10.319, 2.634, 3.743], [6.276, 1.637, 2.601]]}}, "structure_relaxed_by_dft": {"cubic_cell_side_angstrom": 10.908, "positions_angstrom": {"Ga": [[6.033, 10.78, 7.439], [3.099, 6.981, 8.811], [7.218, 2.41, 5.623], [2.933, 1.28, 10.333], [5.123, 7.601, 7.078]], "In": [[2.73, 2.238, 2.773], [9.287, 4.46, 7.849], [5.132, 7.23, 1.842], [2.97, 10.009, 6.652], [1.41, 4.739, 5.439], [4.798, 9.946, 3.61], [8.819, 1.543, 8.501], [1.224, 4.028, 9.782], [2.925, 7.455, 4.769], [4.418, 4.191, 0.606], [9.263, 3.643, 0.635], [8.638, 10.634, 5.205], [5.332, 9.543, 10.183], [3.824, 2.501, 7.514], [0.148, 10.241, 8.567], [7.716, 9.714, 1.742], [6.066, 4.707, 7.852], [1.814, 5.483, 2.206], [0.919, 10.237, 3.615], [10.073, 7.671, 5.735], [7.416, 6.614, 10.432]], "O": [[10.148, 6.145, 7.164], [5.709, 9.08, 8.083], [2.199, 2.984, 6.311], [8.003, 8.704, 5.843], [0.919, 8.096, 10.425], [9.313, 7.687, 10.171], [8.134, 5.366, 0.988], [2.445, 2.506, 9.065], [3.158, 7.998, 7.096], [1.164, 8.766, 2.075], [7.764, 3.167, 7.229], [1.661, 5.904, 8.622], [9.314, 4.073, 2.822], [1.247, 3.731, 3.343], [9.816, 10.042, 1.321], [2.748, 9.641, 4.564], [10.272, 9.437, 4.612], [4.734, 6.284, 8.404], [5.426, 5.963, 0.285], [0.648, 1.238, 4.615], [3.427, 5.489, 5.326], [4.362, 0.548, 6.986], [10.551, 3.599, 5.61], [2.495, 5.039, 0.304], [3.229, 6.94, 2.723], [1.423, 0.696, 2.124], [7.112, 0.013, 3.432], [6.292, 8.54, 3.028], [8.1, 2.708, 10.091], [0.947, 6.705, 4.848], [10.276, 5.05, 9.778], [4.467, 1.061, 3.307], [6.995, 0.519, 8.888], [9.957, 0.39, 9.875], [6.599, 0.421, 0.877], [3.938, 4.028, 2.859], [8.784, 1.789, 4.765], [3.391, 2.337, 0.813], [9.835, 0.443, 7.01], [5.196, 3.229, 9.198], [6.145, 6.249, 6.199], [7.676, 5.589, 8.699], [6.051, 5.991, 3.485], [5.019, 8.463, 5.273], [8.663, 6.433, 4.578], [6.125, 2.978, 1.09], [10.817, 6.264, 1.808], [0.282, 2.788, 0.302], [3.542, 8.371, 9.977], [6.904, 0.615, 6.057], [1.576, 0.342, 7.431], [1.69, 10.783, 10.51], [10.619, 2.822, 8.214], [6.677, 8.438, 0.292], [0.153, 8.466, 7.65], [6.472, 3.094, 4.034], [4.575, 0.539, 9.903], [9.521, 1.713, 2.035], [4.168, 9.359, 1.501], [8.747, 7.892, 2.171], [5.253, 3.502, 6.264]], "Sn": [[10.778, 6.907, 8.954], [10.804, 0.839, 0.744], [0.481, 1.883, 6.569], [8.97, 5.971, 2.691], [10.388, 8.118, 0.996], [5.021, 4.573, 4.479], [2.407, 9.097, 0.564], [6.265, 1.824, 10.288], [6.875, 7.46, 4.731], [10.277, 2.64, 3.744], [6.298, 1.657, 2.59]]}}, "run_times": ["melt and quench on the learned potential PET-MAD-S 1.6 (with VASP's single points, to correct its pressure), 6 runs (98 to 101 atoms): 3,149 to 7,284 s each on 16 vCPUs (AMD EPYC).", "r²SCAN+rVV10 relaxation in VASP, 6 runs (98 to 101 atoms): 846 to 6,017 s each on 16 vCPUs (AMD EPYC, Intel Xeon).", "r²SCAN response to a field in VASP, 4 runs (98 to 101 atoms): 1,701 to 3,562 s each on 16 vCPUs (AMD EPYC, Intel Xeon).", "r²SCAN+rVV10 force constants in VASP, 4 runs (98 to 101 atoms): 1,724 to 3,120 s each on 16 vCPUs (AMD EPYC, Intel Xeon).", "r²SCAN+rVV10 elastic constants in VASP, 6 runs (98 to 101 atoms): 2,721 to 3,785 s each on 16 vCPUs (AMD EPYC).", "HSE06 levels in VASP, 4 runs (98 to 101 atoms): 310 to 574 s each on 16 vCPUs (AMD EPYC).", "r²SCAN optical spectrum in VASP, 4 runs (98 to 101 atoms): 1,332 to 2,595 s each on 16 vCPUs (AMD EPYC, Intel Xeon)."]}